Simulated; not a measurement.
{"formula": "CaLa2RhO6", "space_group": "P2_1/c", "property": "magnetic ground state among collinear orders", "method": {"name": "r²SCAN", "program": "dft", "known_error": "On insulators without a U in our tests, it told rightly whether a magnet has a net moment or is an antiferromagnet in 124 of 135, missed measured ordered moments by 0.4 μB on average, and gave an order to 9 of 22 that really have none. Its competing phases and elements may have used one too. Put on one zero, their energies agreed within 0.13 meV per atom in nine of ten, but about one magnetic run in fifty ended in another state."}, "notes": ["The moments are spins alone, and a site's is that within a sphere whose radius is about 0.4 of its atom's shortest bond. That holds only a third to three quarters of a 4d or 5d ion's spin.", "A label such as O1 counts that element's sites, in the structure's order."], "caution": "Some of these results are doubtful; see the notes after them.", "structure": {"cell": {"a": 5.667, "b": 5.949, "c": 9.815, "beta": 124.4}, "sites": [["Ca", "2a", 0, 0, 0], ["La", "4e", 0.2678, 0.0577, 0.7502], ["Rh", "2d", 0.5, 0, 0.5], ["O", "4e", 0.1616, 0.0413, 0.2697], ["O", "4e", 0.2683, 0.6859, 0.0514], ["O", "4e", 0.3805, 0.214, 0.0638]], "relaxed_in": "r²SCAN", "starting_structure": "a calculated one from the Alexandria database"}, "values": {"magnetic_order": "ferromagnetic", "kind_of_order_is_decided_in_this_method": true, "net_moment_μB_per_formula_unit": 1.0, "magnetisation_T": 0.085, "site_moments_μB": {"Rh": 0.54, "O1": 0.07, "O2": 0.08}, "list_of_orders": [{"order": "parallel spins", "energy_meV_per_magnetic_atom": 0}, {"order": "spins opposed in all of the Rh–Rh pairs at 5.67 Å, none at 5.74 Å and none at 5.95 Å", "energy_meV_per_magnetic_atom": 2.8}, {"order": "spins opposed in half of the Rh–Rh pairs at 5.67 Å, 1/4 at 5.74 Å and half at 5.95 Å", "energy_meV_per_magnetic_atom": 3.5}, {"order": "spins opposed in all of the Rh–Rh pairs at 5.67 Å, half at 5.74 Å and all at 5.95 Å", "energy_meV_per_magnetic_atom": 3.8}]}, "ground_state": {"method": "r²SCAN", "program": "dft", "energy_above_hull_meV_per_atom": 2}, "notes_on_the_results": {"notes": ["By their coarse meshes of k-points, the list's energies can be several meV off.", "This is the lowest state found from ten collinear starts. The list's distances and energies, per Rh, are from rougher runs with fewer k-points, on the structure relaxed from parallel spins. With the full k-points, and relaxed only where that promised a gain, the best other state lies 2.8 meV per Rh higher. The list leaves out further states, from +3.9 up.", "Without a U, the gap in r²SCAN of a compound with moments on an open d shell can be several times too narrow.", "The ground state leaves out spin–orbit coupling, which is strong on Rh, and can change or remove the moments, and with them the order and any gap."]}}